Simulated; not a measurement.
{"property": "formation energy and charge levels of a defect in a 2D semiconductor or insulator", "host": "monolayer InSe (GaSe type)", "formula": "InSe", "defect": "Sn on a site of Se", "symbol": "Sn_Se", "series": ["Atoms on a site of Se, in monolayer InSe, with what is put in changing", "Monolayers with Sn on the site of an anion, with the host changing"], "method": "Plane-wave PAW DFT in our DFT code, on a free-standing monolayer that repeats only in its plane, with no symmetry and no vibrations. r²SCAN+rVV10 made 91 rough relaxations in a cell of 36 sites at one k-point, from different sites, remade bonds, random moves and net spins, and from the lowest neutral shapes among 120 relaxations in the learned potential PET-MAD and in another. r²SCAN+rVV10 relaxed the lowest few at each charge in the main cell of 144 sites at Γ, and HSE06, which has no dispersion here, relaxed the lowest few of those, and each charge's shape at the next. r²SCAN+rVV10 also tried HSE06's lowest. rev-vdW-DF2 relaxed only r²SCAN+rVV10's lowest, or failing that HSE06's. Each of these three functionals has its own lattice, which is held. Forces were brought under 0.025 eV/Å. The charges from −2 to +2 were tried. The screened hybrid is a single point on HSE06's structure. It is r²SCAN with a share of exact exchange that follows the sheet's calculated screening, from 14% at short range to 100% at long range. Spin–orbit coupling is only in the values that name it, which are single points with any moment along the normal. Each listed charge's lowest state in the main cell was tested by our DFT code's search for lower electronic states. A charged cell is corrected to a lone defect by our own form of the dielectric-slab correction (after Komsa and others, Phys. Rev. X 4, 031044), with r²SCAN+rVV10's static polarisabilities and the far atoms' potentials.", "lab_check_and_known_error": "This kind missed its lab check for levels, sites and ionisation energies, and passed it for the type of doping. The levels were measured by tunnelling in Mo and W dichalcogenides on substrates, while these sheets are free, and are themselves uncertain by 0.1 to 0.35 eV. With spin–orbit shifts added, HSE06's one-electron levels missed 21 measured depths by 0.30 eV on average (14% of the gap, against a mark of 10%), mostly by being shallower, and ordered 87% of clearly different pairs rightly. Its charge transition levels missed 12 by 0.29 eV (15%), the screened hybrid's by 0.27 (14%), and both ordered only 55% rightly. HSE06 had the measured type of doping in 24 of 26 cases, and the site, shape or spin in 10 of 14, some of them measured on thicker crystals, and two hosts' ionisation energies missed by 3% on average. Before doubtful measurements were set aside those were 25 of 29, 10 of 15 and, for three hosts, 6%. No formation energy was checked against a measurement. In r²SCAN+rVV10, and mostly in Mo and W dichalcogenides, a cell about twice as large moved formation energies and levels by 0.02 eV on average (under 1% of the mean energy or gap), though a shallow carrier's can move by 0.2. In that functional VASP repeated 49 formation energies to 0.02 eV on average (0.7% of their mean size), and 99 levels to under 0.01 eV (0.3% of the gap). In 59 cases from across this kind, a search with three times the starts found an HSE06 state that was over 0.1 eV lower (4% of a typical gap) at 10 of 195 charges, by up to 0.85 eV, though at none in a Mo or W dichalcogenide.", "definitions": "A defect counts as named while its guests stay near their sites and no other atom leaves its own by most of a bond. Other defects of the same atoms, such as swaps, weren't searched in full. Charge transition levels are thermodynamic, between the lowest shapes and spins found at each charge, and include the weakly screened energy of charging a sheet in vacuum. Of the band gaps, only the screened hybrid's and G₀W₀'s have that energy too, so a level just beyond another method's edge (a negative depth) can be inside a free sheet's gap. The screened hybrid's depths can be a few tenths of an eV too large, as its gap is mostly wider than G₀W₀'s and lacks spin–orbit coupling. A substrate or a dielectric would narrow the gap, and make donors and acceptors shallower. A carrier spreads over the cell if its mean weight on the outer half of the atoms is over 60% of that on all. A charge that is only such a carrier isn't counted, and a method that doesn't hold a charge has no value for its levels. A defect that is positive at mid-gap acts as a donor, and one that is negative as an acceptor, while a neutral one may still be a deep trap. There two charges are given where a level lies within 0.1 eV, and a neutral defect's spread carrier counts as given up. The screening length is 2π times the in-plane polarisability. One-electron levels are Kohn–Sham eigenvalues above that method's valence band, aligned by the far atoms with no charge correction. They're among the ten bands on either side of the last filled one, less those that spread over the cell. Without spin or spin–orbit coupling each holds two electrons. HSE06's solid reservoirs have r²SCAN+rVV10's cells, which are scaled to its own minimum unless they hold layers, chains or molecules. In a limit that is rich in one of the host's elements, the monolayer sets the other's, and no further compound is considered. A method in which the monolayer is unstable against its elements has no such limits. Heights count from the bent sheet, and nearest atoms are in Å from the defect's middle, with z along the normal. Moments are Hirshfeld's. A small v is a vacancy.", "notes": [], "host_values": {"lattice_constants_Å": {"HSE06": [4.039], "r²SCAN+rVV10": [4.007], "rev-vdW-DF2": [4.049]}, "bonds_in_HSE06_Å": {"In–Se": [2.65], "In–In": [2.8]}, "band_gap_eV": {"HSE06": 2.27, "screened hybrid": 3.18, "r²SCAN+rVV10": 2.07, "rev-vdW-DF2": 1.46, "r²SCAN+rVV10 with spin–orbit coupling": 2.05, "G₀W₀ from r²SCAN, on HSE06's structure": 3.02}, "valence_band_from_the_vacuum_eV": {"HSE06": -6.43, "screened hybrid": -6.95, "r²SCAN+rVV10": -6.27, "rev-vdW-DF2": -6.16, "r²SCAN+rVV10 with spin–orbit coupling": -6.24}, "static_screening_length_in_r²SCAN+rVV10_Å": 40.1, "carriers_trapped_by_the_perfect_sheet": {"about": "In the same cells and methods, the sheet with no defect was searched for a pair of holes or of electrons that traps itself, from joined atoms and broken bonds, and in HSE06 for a single carrier, from a few distortions. A positive depth means that they are lower trapped than in the band, and a negative one that the state is metastable. No barrier to trapping was calculated, and none of this was checked against a measurement.", "states": [{"carriers": "a hole", "structure_in_HSE06": "No bond is made or broken. The largest moment is 0.09 μB, on Se.", "transition": "(+1/0)", "above_the_valence_band_eV": {"HSE06": -0.24, "screened hybrid": 0.2}}, {"carriers": "two holes", "structure_in_HSE06": "One In lies 1.09 Å outwards from a site of In, with 3 Se at 2.52 Å. One In lies 1.09 Å outwards from a site of In, with 3 Se at 2.52 Å. Those two sites are 2.80 Å apart, one above the other.", "transition": "(+2/0)", "above_the_valence_band_eV": {"HSE06": -0.41, "screened hybrid": -0.05, "r²SCAN+rVV10": -0.74}}]}, "formation_energy_eV_per_formula_unit": {"HSE06": -1.29, "r²SCAN+rVV10": -1.2, "rev-vdW-DF2": -0.89}}, "formation_energy_when_neutral_eV": {"from α-Sn and solid Se (P3_121)": {"HSE06": 2.76, "r²SCAN+rVV10": 2.87, "rev-vdW-DF2": 2.41}, "on the two limits": "They are lower bounds, since a guest's own compounds with the host's elements may form first, which can raise them by several eV.", "In-rich, with Sn from α-Sn": {"HSE06": 1.47, "r²SCAN+rVV10": 1.67, "rev-vdW-DF2": 1.52}, "Se-rich, with Sn from α-Sn": {"HSE06": 2.76, "r²SCAN+rVV10": 2.87, "rev-vdW-DF2": 2.41}}, "charge_with_the_Fermi_level_at_mid_gap": {"HSE06": "0", "screened hybrid": "0", "r²SCAN+rVV10": "0", "rev-vdW-DF2": "0"}, "charges_stable_within_the_gap": {"HSE06": [1, 0, -1], "screened hybrid": [1, 0, -1, -2]}, "charge_transition_levels": [{"transition": "(+2/+1)", "from_the_vacuum_eV": {"HSE06": -6.87, "screened hybrid": -6.95, "r²SCAN+rVV10": -6.84, "rev-vdW-DF2": -6.85, "r²SCAN+rVV10 with spin–orbit coupling": -6.85}, "above_the_valence_band_eV": {"HSE06": -0.44, "screened hybrid": -0.01, "r²SCAN+rVV10": -0.57, "rev-vdW-DF2": -0.69, "r²SCAN+rVV10 with spin–orbit coupling": -0.61}, "below_the_conduction_band_eV": {"HSE06": 2.71, "screened hybrid": 3.18, "r²SCAN+rVV10": 2.64, "rev-vdW-DF2": 2.15, "r²SCAN+rVV10 with spin–orbit coupling": 2.66}, "notes_on_the_results": {"caution": ["In HSE06 and the screened hybrid the perfect sheet's own level for trapped holes is deeper than this one or within 0.2 eV of it, so in this step the defect holds them little better, if at all."]}}, {"transition": "(+1/0)", "from_the_vacuum_eV": {"HSE06": -6.11, "screened hybrid": -6.17, "r²SCAN+rVV10": -6.08, "rev-vdW-DF2": -6.1, "r²SCAN+rVV10 with spin–orbit coupling": -6.06}, "above_the_valence_band_eV": {"HSE06": 0.33, "screened hybrid": 0.77, "r²SCAN+rVV10": 0.19, "rev-vdW-DF2": 0.06, "r²SCAN+rVV10 with spin–orbit coupling": 0.18}, "below_the_conduction_band_eV": {"HSE06": 1.94, "screened hybrid": 2.4, "r²SCAN+rVV10": 1.88, "rev-vdW-DF2": 1.41, "r²SCAN+rVV10 with spin–orbit coupling": 1.87}}, {"transition": "(0/-1)", "from_the_vacuum_eV": {"HSE06": -4.46, "screened hybrid": -4.62, "r²SCAN+rVV10": -4.56, "rev-vdW-DF2": -4.6, "r²SCAN+rVV10 with spin–orbit coupling": -4.57}, "above_the_valence_band_eV": {"HSE06": 1.97, "screened hybrid": 2.33, "r²SCAN+rVV10": 1.71, "rev-vdW-DF2": 1.55, "r²SCAN+rVV10 with spin–orbit coupling": 1.67}, "below_the_conduction_band_eV": {"HSE06": 0.29, "screened hybrid": 0.85, "r²SCAN+rVV10": 0.36, "rev-vdW-DF2": -0.09, "r²SCAN+rVV10 with spin–orbit coupling": 0.38}}, {"transition": "(-1/-2)", "from_the_vacuum_eV": {"HSE06": -4.02, "screened hybrid": -4.01, "r²SCAN+rVV10": -4.06, "rev-vdW-DF2": -4.31, "r²SCAN+rVV10 with spin–orbit coupling": -4.04}, "above_the_valence_band_eV": {"HSE06": 2.41, "screened hybrid": 2.94, "r²SCAN+rVV10": 2.21, "rev-vdW-DF2": 1.85, "r²SCAN+rVV10 with spin–orbit coupling": 2.2}, "below_the_conduction_band_eV": {"HSE06": -0.14, "screened hybrid": 0.24, "r²SCAN+rVV10": -0.14, "rev-vdW-DF2": -0.38, "r²SCAN+rVV10 with spin–orbit coupling": -0.15}}], "agreement_of_the_methods": "HSE06, r²SCAN+rVV10 and rev-vdW-DF2 agree on the sign of the formation energy from the elements, and span 0.46 eV, or 16% of the largest. HSE06, screened hybrid, r²SCAN+rVV10 and rev-vdW-DF2 agree on its charge at mid-gap. From the vacuum, the 4 functionals' (+2/+1) levels span 0.11 eV, or 5% of HSE06's gap. From the vacuum, the 4 functionals' (+1/0) levels span 0.09 eV, or 4% of HSE06's gap. From the vacuum, the 4 functionals' (0/-1) levels span 0.16 eV, or 7% of HSE06's gap. From the vacuum, the 4 functionals' (-1/-2) levels span 0.30 eV, or 13% of HSE06's gap.", "states": [{"charge": 2, "method": "HSE06", "net_spin_μB": 2, "structure": "One Sn lies 1.74 Å inwards from a site of Se, with 1 Se at 2.68 Å and 3 In at 2.89 Å.", "largest_moments_μB": ["Sn 0.53", "In 0.17", "In 0.17", "In 0.17", "In 0.10", "In 0.10", "In 0.10"], "Bader_charges_e": ["Sn +0.21"], "one_electron_levels_in_the_gap_eV": {"HSE06": ["2.06: up, empty, 50% on Se, 49% on In", "0.75 (×2): down, empty, 47% on In, 29% on Se, 23% on Sn", "2.12: down, empty, 53% on Se, 46% on In"], "r²SCAN+rVV10 with spin–orbit coupling": ["0.40: empty", "0.51: empty", "1.80: empty", "1.87: empty"]}, "charge_correction_eV": 2.73, "nearest_atoms": ["Sn 0.00 0.00 0.99", "Se 0.00 0.00 -1.69", "In 2.48 1.43 1.39", "In -2.47 1.43 1.40", "In 0.00 -2.86 1.40", "In 0.00 -2.75 -1.45", "In -2.38 1.37 -1.46", "In 2.39 1.38 -1.46"], "next_states_found": [{"higher_by_eV": {"HSE06": 0.07}, "net_spin_μB": 0, "structure": "One Sn lies 1.77 Å inwards from a site of Se, with 1 Se at 2.68 Å and 3 In at 2.84 Å. The sheet bends by 0.2 Å across the cell."}, {"higher_by_eV": {"HSE06": 0.1}, "net_spin_μB": 0, "structure": "One Sn lies 1.75 Å inwards from a site of Se, with 1 Se at 2.68 Å and 3 In at 2.86 and 2.88 (×2) Å. Its moments are opposed (a broken-symmetry state), so this isn't a true gap between multiplets."}]}, {"charge": 1, "method": "HSE06", "net_spin_μB": 1, "structure": "One Se lies 1.18 Å inwards and 0.10 Å sideways from a site of Se, with 3 In at 2.69 and 2.82 (×2) Å and 1 Sn at 2.71 Å. One Sn lies 1.42 Å inwards from a site of Se, with 1 Se at 2.71 Å and 3 In at 2.80 (×2) and 2.84 Å. Those two sites are 5.30 Å apart, one above the other.", "largest_moments_μB": ["Sn 0.26", "In 0.19", "In 0.12", "Se 0.07", "Se 0.07"], "Bader_charges_e": ["Se -0.87", "Sn +0.12"], "one_electron_levels_in_the_gap_eV": {"HSE06": ["0.14: up, filled, 45% on In, 34% on Se, 21% on Sn", "0.19: up, filled, 46% on In, 33% on Se, 20% on Sn", "0.28: down, filled, 47% on In, 32% on Se, 21% on Sn", "0.91: down, empty, 48% on In, 29% on Se, 23% on Sn"], "r²SCAN+rVV10 with spin–orbit coupling": ["0.08: filled", "0.21: filled", "0.27: filled", "0.58: empty"]}, "charge_correction_eV": 0.7, "nearest_atoms": ["Se 0.05 -0.03 -1.42", "Sn -0.01 0.01 1.29", "In -2.28 1.32 -1.31", "In -0.11 -2.78 1.47", "In 2.35 1.49 1.47", "In -0.04 -2.84 -1.32", "In 2.45 1.45 -1.32", "In -2.46 1.42 1.56", "Se -4.10 -0.02 -2.60", "Se -2.03 3.56 -2.60"], "next_states_found": [{"higher_by_eV": {"HSE06": 0.19}, "net_spin_μB": 1, "structure": "One In lies 1.20 Å outwards and 0.32 Å sideways from a site of In, with 2 Se at 2.58 Å and 1 Sn at 2.70 Å. From it, that site's other neighbours are 1 In at 4.11 Å. One Sn lies 1.54 Å inwards and 0.50 Å sideways from a site of Se, with 4 In at 2.70, 2.85 and 2.88 (×2) Å. Those two sites are 2.64 Å apart. The sheet bends by 0.3 Å across the cell."}, {"higher_by_eV": {"HSE06": 0.56}, "net_spin_μB": 3, "structure": "One Sn lies 0.35 Å outwards from a site of Se, with 3 In at 3.01 Å."}]}, {"charge": 0, "method": "HSE06", "net_spin_μB": 0, "structure": "One Se lies 1.39 Å inwards from a site of Se, with 1 Sn at 2.73 Å and 3 In at 2.79 Å. One Sn lies 1.18 Å inwards from a site of Se, with 1 Se at 2.73 Å and 3 In at 2.75 Å. Those two sites are 5.30 Å apart, one above the other.", "Bader_charges_e": ["Se -0.90", "Sn +0.04"], "one_electron_levels_in_the_gap_eV": {"HSE06": ["0.42 (×2): filled, 47% on In, 32% on Se, 21% on Sn"], "r²SCAN+rVV10 with spin–orbit coupling": ["0.36 (×2): filled", "0.46 (×2): filled"]}, "nearest_atoms": ["Se 0.00 0.00 -1.13", "Sn 0.00 0.00 1.60", "In 0.00 -2.75 1.64", "In -2.38 1.38 1.64", "In 2.38 1.37 1.64", "In -2.42 1.40 -1.16", "In 2.42 1.40 -1.16", "In 0.00 -2.79 -1.16", "Se 2.05 -3.51 -2.66", "Se 4.07 -0.02 -2.66", "Se 2.01 3.54 -2.66", "Se -4.07 -0.02 -2.66", "Se -2.06 -3.51 -2.66", "Se -2.01 3.54 -2.66"], "next_states_found": [{"higher_by_eV": {"HSE06": 0.33}, "net_spin_μB": 0, "structure": "One Sn lies 0.46 Å inwards from a site of Se, with 3 In at 2.74 Å."}]}, {"charge": -1, "method": "HSE06", "net_spin_μB": 1, "structure": "One Sn lies 0.22 Å outwards from a site of Se, with 3 In at 2.75 Å. The sheet bends by 0.2 Å across the cell.", "largest_moments_μB": ["Sn 0.56", "In 0.06", "In 0.06", "In 0.06"], "Bader_charges_e": ["Sn -0.12"], "one_electron_levels_in_the_gap_eV": {"HSE06": ["0.03 (×2): up, filled, 66% on Se, 33% on In", "0.53 (×2): up, filled, 41% on In, 31% on Se, 28% on Sn", "0.93: up, filled, 40% on Sn, 37% on In, 23% on Se", "0.03 (×3): down, filled, 66% on Se, 33% on In", "0.67 (×2): down, filled, 42% on In, 30% on Se, 28% on Sn", "1.99: down, empty, 40% on In, 40% on Sn, 20% on Se"], "r²SCAN+rVV10 with spin–orbit coupling": ["0.04 (×4): filled", "0.05: filled", "0.50: filled", "0.58: filled", "0.63: filled", "0.74: filled", "0.85: filled", "1.61: empty"]}, "charge_correction_eV": 0.67, "nearest_atoms": ["Sn 0.00 0.00 3.05", "In 0.00 -2.41 1.71", "In -2.08 1.20 1.71", "In 2.08 1.20 1.71", "Se -2.09 3.66 2.78", "Se 2.12 -3.64 2.78", "Se 4.21 -0.02 2.78", "Se 2.09 3.66 2.78", "Se -4.21 -0.02 2.78", "Se -2.12 -3.64 2.78"], "next_states_found": [{"higher_by_eV": {"HSE06": 0.14}, "net_spin_μB": 1, "structure": "One Sn lies 0.84 Å outwards and 0.07 Å sideways from a site of Se, with 3 In at 2.85, 2.93 and 2.97 Å. Around a taken site of Se, In–In has closed from 4.04 to 3.47 Å."}]}, {"charge": -2, "method": "HSE06", "net_spin_μB": 0, "structure": "One Sn lies 0.81 Å outwards from a site of Se, with 3 In at 2.82 Å. The sheet bends by 0.2 Å across the cell.", "Bader_charges_e": ["Sn -0.05"], "one_electron_levels_in_the_gap_eV": {"HSE06": ["0.05 (×3): filled, 64% on Se, 36% on In", "0.19 (×2): filled, 66% on Se, 34% on In", "0.97 (×2): filled, 42% on In, 30% on Se, 28% on Sn", "1.00: filled, 42% on In, 32% on Sn, 27% on Se"], "r²SCAN+rVV10 with spin–orbit coupling": ["0.04 (×4): filled", "0.08 (×2): filled", "0.21 (×4): filled", "0.83 (×2): filled", "0.97 (×2): filled", "1.03 (×2): filled"]}, "charge_correction_eV": 2.73, "nearest_atoms": ["Sn 0.00 0.00 3.66", "In 1.83 1.06 1.80", "In -1.83 1.06 1.80", "In 0.00 -2.11 1.79", "Se 4.16 -0.01 2.77", "Se 2.07 3.62 2.77", "Se -4.16 -0.01 2.77", "Se 2.10 -3.59 2.77", "Se -2.06 3.62 2.77", "Se -2.10 -3.59 2.77"]}], "lowest_neutral_shapes_of_the_search": [{"method": "r²SCAN+rVV10, roughly, in the small cell", "above_the_lowest_eV": 0.0, "net_spin_μB": 0, "structure": "One Se lies 1.26 Å inwards from a site of Se, with 1 Sn at 2.76 Å and 3 In at 2.78 Å. One Sn lies 1.32 Å inwards from a site of Se, with 3 In at 2.72 Å and 1 Se at 2.76 Å. Those two sites are 5.34 Å apart, one above the other."}, {"method": "r²SCAN+rVV10, roughly, in the small cell", "above_the_lowest_eV": 0.04, "net_spin_μB": 0, "structure": "One In lies 1.23 Å outwards and 0.44 Å sideways from a site of In, with 2 Se at 2.58 Å and 1 Sn at 2.65 Å. From it, that site's other neighbours are 1 In at 3.94 Å. One Sn lies 1.30 Å inwards and 0.45 Å sideways from a site of Se, with 4 In at 2.65, 2.75 (×2) and 2.86 Å. Those two sites are 2.64 Å apart."}, {"method": "r²SCAN+rVV10, roughly, in the small cell", "above_the_lowest_eV": 0.09, "net_spin_μB": 0, "structure": "One Sn lies 0.84 Å outwards and 0.54 Å sideways from a site of Se, with 3 In at 2.88, 3.02 and 3.20 Å. Of the host's atoms, these have drawn together: In–In from 4.01 to 3.26 Å."}, {"method": "r²SCAN+rVV10, roughly, in the small cell", "above_the_lowest_eV": 0.15, "net_spin_μB": 0, "structure": "One Sn lies 0.44 Å inwards from a site of Se, with 3 In at 2.70 Å."}], "run_times": ["r²SCAN+rVV10 single point in our DFT code (36 atoms): 12 s on 4 vCPUs (AMD EPYC).", "r²SCAN+rVV10 rough relaxations of the search, up to eight in turn, in our DFT code, 18 runs (36 atoms): 45 to 1,664 s each on 4 vCPUs (AMD EPYC, Intel Xeon).", "relaxations with a learned potential, and not DFT (36 atoms): 7 s on one shared H100.", "relaxations with the learned potential PET-MAD, and not DFT (36 atoms): 64 s on 16 vCPUs (AMD EPYC).", "r²SCAN+rVV10 single point in our DFT code, 7 runs (144 atoms): 71 to 403 s each on 16 vCPUs (AMD EPYC, Intel Xeon).", "r²SCAN+rVV10 relaxation in our DFT code, 16 runs (144 atoms): 128 to 1,061 s each on 16 vCPUs (AMD EPYC, Intel Xeon).", "HSE06 single point in our DFT code (144 atoms): 15 s on one H200.", "HSE06 relaxation in our DFT code, 19 runs (144 atoms): 17 to 40 s each on one H100.", "HSE06 search for a lower electronic state in our DFT code, 6 runs (144 atoms): 49 to 76 s each on one H100.", "r²SCAN+rVV10 search for a lower electronic state in our DFT code, 7 runs (144 atoms): 350 to 2,113 s each on 16 vCPUs (AMD EPYC, Intel Xeon).", "screened hybrid single point in our DFT code (144 atoms): 53 s on one H200.", "screened hybrid single point with a search for a lower electronic state in our DFT code, 5 runs (144 atoms): 77 to 176 s each on one H100.", "rev-vdW-DF2 single point in our DFT code (144 atoms): 48 s on 16 vCPUs (AMD EPYC).", "rev-vdW-DF2 relaxation with a search for a lower electronic state in our DFT code, 5 runs (144 atoms): 103 to 603 s each on 16 vCPUs (AMD EPYC, Intel Xeon).", "r²SCAN+rVV10 spin–orbit single point in our DFT code (144 atoms): 18 s on one H200.", "r²SCAN+rVV10 spin–orbit single point with a search for a lower electronic state in our DFT code, 5 runs (144 atoms): 21 to 66 s each on one H100."]}